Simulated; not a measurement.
{"formula": "Dy2OS2", "space_group": "Pnma", "property": "point defect", "of": {"defect": "O vacancy"}, "method": {"name": "r²SCAN supercell at one k-point, searched from several starting structures in PBEsol, corrected for its size, and set against HSE06's band edges", "program": "VASP 6.6.1, with our DFT code for the band edges and the permittivity, and pydefect 0.10.1 for the correction", "known_error": "Seven anion vacancies' levels were 0.6 eV from measured ones on average; formation energies were 0.5 eV off for Schottky and Frenkel pairs, nearly all in halides, and a like calculation of neutral oxygen vacancies was 0.8 eV off."}, "notes": ["Charges from +2 to 0 were calculated, in a supercell of 80 atoms whose images lie 10.1 Å apart. There, at one mean-value k-point, away from Γ, VASP relaxed six defect structures with PBEsol, and then, with r²SCAN, the best at each charge that the defect held. A relaxation stops, often at its first step in the second functional, once it is predicted to gain under 4 meV more in the first or 8 meV in the second, and that gain is counted. One that runs out of steps may have up to 50 meV left. The size correction (after Kumagai and Oba) uses a static permittivity of 15.3 to 18.1 by axis.", "Aligned by the mean electrostatic potential, HSE06's valence-band top lies 0.41 eV below r²SCAN's, and its conduction-band bottom 0.14 eV above r²SCAN's, whose gap is 2.58 eV with the supercell's settings. The 4f electrons of Dy are held in the core, so any band edge, level or trapping that they would bring is left out. Unless it is said below, a deep level stays put while those edges move, so its depth changes by that edge's shift.", "The remaining notes are on the crystal's structure and ground state.", "Dy is calculated as trivalent, with its 4f electrons held in the core, so their moment and levels are left out. Its PAW file is pslibrary's, regenerated with an added f projector that was set by agreement with VASP.", "The gap in r²SCAN is usually too narrow, but the 4f levels that are left out, above all Pr's and Tb's, can really lie inside a wide gap, and make the real one narrower still."], "caution": "Some of these results are doubtful; see the notes after them.", "structure": {"cell": {"a": 15.536, "b": 3.796, "c": 6.727}, "sites": [["Dy", "4c", 0.0408, 0.25, 0.2054], ["Dy", "4c", 0.1645, 0.25, 0.7557], ["O", "4c", 0.0307, 0.25, 0.8689], ["S", "4c", 0.3187, 0.25, 0.5454], ["S", "4c", 0.4004, 0.25, 0.0133]], "relaxed_in": "r²SCAN", "starting_structure": "a measured one from the Crystallography Open Database"}, "values": {"host_band_gap_eV": 3.13, "stable_charges": [2, 1, 0], "further_charges_may_be_stable": true, "transition_levels": [{"charges": "+2/+1", "above_valence_band_eV": 2.0, "below_conduction_band_eV": 1.13}, {"charges": "+1/0", "above_valence_band_eV": 2.73, "below_conduction_band_eV": 0.4}], "formation_energy_with_fermi_level_at_valence_band_top_eV": {"+2": -3.43, "+1": -1.43, "0": 1.3}, "formation_energy_with_fermi_level_in_mid_gap_eV": -0.3, "growth_for_these_energies": {"favours_the_defect": "most", "chemical_potentials_from_elements_at_0_K_eV": {"O": -5.49}, "in_equilibrium_with": ["the phases into which the crystal would decompose, in its place", "solid Dy₂O₂S from the Materials Project", "solid Dy₂S₃ (structure by analogy)", "solid Dy₅S₇ from the Materials Project"]}, "opposite_growth": {"chemical_potentials_from_elements_at_0_K_eV": {"O": -2.91}, "in_equilibrium_with": ["the phases into which the crystal would decompose, in its place", "solid Dy₂O₂S from the Materials Project", "solid Dy₂S₃ (structure by analogy)", "solid Dy₆S₁₁ (structure by analogy)"], "adds_to_formation_energy_eV": 2.58}, "unpaired_electrons": {"+2": 0, "+1": 1, "0": 0}, "capture_of_a_carrier": {"charge_before": 1, "captures": "hole", "zero_phonon_line_eV": 2.0, "relaxation_energy_eV": 0.73, "mean_phonon_energy_meV": 29, "huang_rhys_factor": 24.8, "classical_barrier_to_nonradiative_capture_eV": 0.56, "emission_peak_if_radiative_eV": 1.28, "emission_width_at_300_K_eV": 0.48}}, "ground_state": {"method": "r²SCAN", "program": "our DFT code", "energy_above_hull_meV_per_atom": 12, "magnetic_order_without_4f_moments": "none"}, "notes_on_the_results": {"notes": ["At a charge of +2, its 4 nearest Dy (at first 2.21 to 2.27 Å away) move about 0.3 Å outwards. At a charge of +1, with one unpaired electron and 81% of the atoms' spin on four Dy, its 4 nearest Dy (at first 2.21 to 2.27 Å away) move about 0.15 Å outwards. At a charge of 0, its 4 nearest Dy (at first 2.21 to 2.27 Å away) move about 0.1 Å outwards.", "These energies put the crystal 12 meV per atom above its competing phases of other formulas, which is within the functional's error, so it is taken as level with them, which narrows the chemical potentials' range or fixes them.", "At a charge of +1 the defect can capture a hole from the valence-band top, which frees 2.00 eV. The atoms then move, by 4.5 amu^½ Å in mass-weighted distance, and give 0.73 eV to phonons, so the emission peaks at 1.28 eV. Of that relaxation, 0.17 eV is the correction for the cell's size, mostly for the ions' polarisation beyond it. The motion and its forces are only those within the cell. By the forces that set off that motion, the phonons' mean energy is 29 meV, and so the Huang–Rhys factor is 25. That makes the band 0.34 eV wide at half its height in the cold, and 0.48 eV at 300 K. The two states' parabolas cross 0.56 eV up, which is the classical barrier to capture without light. Any error in HSE06's gap passes into these energies. Stiff modes rule the phonons' mean energy, so the Huang–Rhys factor is a lower bound. In our tests in GaN, this method's emission peaks were 0.15 to 0.9 eV too low.", "No run was made at a negative charge, since the search stops where PBEsol shows no level of the defect's own for more electrons, so such a state isn't ruled out.", "O₂ is taken as no richer than at 1000 K and 1 bar, and all else is at 0 K. With the Fermi level less than 1.71 eV above the valence-band top its energy is below zero, so it would form until it had pushed the Fermi level back.", "HSE06 often makes so wide a gap too narrow, by a few tenths of an eV or, in the widest, by over 2 eV, so levels may lie further from one edge or both than is given, and one just inside the true gap may be missed. The edges' error also passes into the formation energies of charged states, and of those with a shallow or localised carrier.", "Another form of this crystal is 3 meV per atom lower, so this one may be unstable to a distortion that this supercell can't hold."]}, "run_times": {"this_property": ["Our DFT code, r²SCAN single point (20 atoms, 24 k-points): 19 s on 4 vCPUs (Intel Xeon).", "Our DFT code, HSE06 single point (20 atoms, 24 k-points): 2.0 min on 16 vCPUs (AMD EPYC).", "Our DFT code, r²SCAN single point with band energies (20 atoms, 64 k-points, bands at 4 k-points): 28 s on 4 vCPUs (Intel Xeon).", "Our DFT code, r²SCAN DFPT Γ-point phonons, permittivity and Born charges with their ground state (20 atoms, 40 k-points, 384-point k-mesh for the field's response in a reduced basis): 12 min on 16 vCPUs (AMD EPYC).", "pydefect, finite-size charge corrections, 8 runs: 1 to 2 s each on 4 vCPUs (AMD EPYC), summing to 11 s.", "Its runs, timed or not, include those on the perfect crystal, and any on an element, but not those behind its hull of competing phases."]}}